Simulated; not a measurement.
{"formula": "Rb2Li2ZrO4", "space_group": "C2/m", "property": "effective masses", "method": {"name": "r²SCAN without spin–orbit coupling or phonons, as the bare bands' conductivity masses, averaged over each edge's carriers at 300 K", "program": "The DFT code and BoltzTraP2 26.3.1", "known_error": "In our tests against HSE06 with spin–orbit coupling, r²SCAN's mean masses were 8% off for the electrons of 12 semiconductors and 13% off for the holes of nine, which were mostly too light."}, "notes": ["A carrier's mass is the harmonic mean over directions.", "The distance to the next band is the least at one k-point, among the states within 0.1 eV of the edge.", "Coordinates of k are in the reciprocal axes of the conventional cell.", "The remaining notes are on the crystal's structure and ground state.", "The gap in r²SCAN is typically 20 to 30% too narrow, by our tests."], "values": {"electron_mass_mₑ": 1.0, "electron_masses_by_direction_mₑ": {"along b": 0.55, "along c": 0.91, "normal to the bc plane": 9.2}, "electron_density_of_states_mass_mₑ": 1.5, "effective_density_of_conduction_states_at_300_K_per_cm3": 4.6e+19, "conduction_bottom_at": "zone-boundary point k = (1, 0, 0)", "distance_to_the_next_conduction_band_eV": 0.95, "hole_mass_mₑ": 3.0, "hole_masses_by_direction_mₑ": {"normal to the bc plane": 1.8, "along b": 3.7, "along c": 5.3}, "hole_density_of_states_mass_mₑ": 3.1, "effective_density_of_valence_states_at_300_K_per_cm3": 1.4e+20, "valence_top_at": "zone-boundary point k = (1, 0, −0.5)", "distance_to_the_next_valence_band_eV": 0.17}, "structure": {"cell": {"a": 12.209, "b": 3.336, "c": 6.493, "beta": 109.39}, "sites": [["Rb", "4i", 0.1418, 0, 0.5661], ["Li", "4i", 0.3187, 0, 0.0171], ["Zr", "2a", 0, 0, 0], ["O", "4i", 0.1828, 0, 0.1246], ["O", "4i", 0.483, 0, 0.2006]], "relaxed_in": "r²SCAN", "starting_structure": "a calculated one from the Alexandria database"}, "ground_state": {"method": "r²SCAN", "program": "dft", "energy_above_hull_meV_per_atom": 18, "magnetic_order": "none"}, "run_times": {"this_property": ["r²SCAN single point with band energies (9 atoms, 80 k-points, bands at 121 k-points): 22 s on 4 vCPUs (Intel Xeon).", "r²SCAN single point with band energies, 4 runs (9 atoms, 80 k-points): from 4 s (bands at 255 k-points) to 11 s (bands at 291 k-points) on 16 vCPUs (Intel Xeon), summing to 27 s.", "BoltzTraP2, band interpolation and Boltzmann transport (9 atoms, 5 bands, 627 irreducible k-points): 15 s on 4 vCPUs (AMD EPYC).", "Together these used 9.7 vCPU-minutes."]}}